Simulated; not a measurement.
{"formula": "K2VSe2S", "space_group": "P-1", "property": "electric field gradients and quadrupole couplings", "method": {"name": "r²SCAN+rVV10", "program": "dft", "known_error": "In our tests on 74 crystals, 83 quadrupole couplings of various elements lay typically 10% from the measured ones, and within 25% four times in five, though small ones can be far off."}, "notes": ["The gradients are for atoms at rest. Vzz is the tensor's principal value of largest size. A coupling is the size of eQVzz/h, for the isotope's tabulated quadrupole moment Q (Stone, IAEA, INDC(NDS)-0833, 2021). A site's number counts its element's sites in the structure's order."], "caution": "Some of these results are doubtful; see the notes after them.", "values": {"sites": {"K1": {"Vzz_1e21_V_per_m2": 0.83, "asymmetry": 0.47, "isotope": "39K", "quadrupole_coupling_size_MHz": 1.21, "highest_NQR_line_MHz": 0.629}, "K2": {"Vzz_1e21_V_per_m2": 0.74, "asymmetry": 0.82, "isotope": "39K", "quadrupole_coupling_size_MHz": 1.07, "highest_NQR_line_MHz": 0.593}, "V": {"Vzz_1e21_V_per_m2": 6.68, "asymmetry": 0.37, "Vzz_axis": "at 87° to its shortest bond (to S)", "isotope": "51V", "quadrupole_coupling_size_MHz": 8.4, "highest_NQR_line_MHz": 1.77}, "Se1": {"Vzz_1e21_V_per_m2": -3.36, "asymmetry": 0.65}, "Se2": {"Vzz_1e21_V_per_m2": -3.15, "asymmetry": 0.79}, "S": {"Vzz_1e21_V_per_m2": -2.05, "asymmetry": 0.26, "isotope": "33S", "quadrupole_coupling_size_MHz": 3.44, "highest_NQR_line_MHz": 1.74}}}, "structure": {"cell": {"a": 6.789, "b": 7.247, "c": 8.281, "alpha": 74.79, "beta": 69.12, "gamma": 67.54}, "sites": [["K", "2i", 0.0867, 0.1847, 0.1494], ["K", "2i", 0.344, 0.5656, 0.3118], ["V", "2i", 0.381, 0.0487, 0.664], ["Se", "2i", 0.1603, 0.3663, 0.724], ["Se", "2i", 0.3896, 0.8173, 0.909], ["S", "2i", 0.2774, 0.9447, 0.4862]], "relaxed_in": "r²SCAN+rVV10", "starting_structure": "a guess, made by putting other elements into another crystal's structure, and relaxing or resizing it with learned potentials"}, "ground_state": {"method": "r²SCAN+rVV10", "program": "dft", "energy_above_hull_meV_per_atom": 2, "magnetic_order": "none"}, "notes_on_the_results": {"notes": ["By Löwdin's projections, V's d orbitals hold 3.80 electrons, and dxy + dx²−y² − (dxz + dyz)/2 − dz² is +0.46, with z along the axis of Vzz. These counts move charge from anions to cations, so they compare only between sites with like neighbours, and to about 0.03 electron. A positive imbalance makes Vzz more positive, but uneven p orbitals, which aren't counted, often outweigh it.", "Where the asymmetry is near 1, Vzz's sign and axis say little.", "The remaining notes are on the crystal's structure and ground state.", "At its size, the gap in r²SCAN+rVV10 is typically 20 to 40% too narrow, by our tests, and can be under half the real one."]}, "run_times": {"this_property": ["r²SCAN+rVV10 single point with electric field gradients (12 atoms, 120 k-points): 25 s on 16 vCPUs (Intel Xeon).", "r²SCAN+rVV10 single point (12 atoms, 120 k-points): 36 s on 16 vCPUs (Intel Xeon).", "Together these used 16 vCPU-minutes."]}}